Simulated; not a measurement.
{"formula": "MgZr2Ga2", "space_group": "P4/mbm", "property": "orbital make-up of the electronic states", "method": {"name": "r²SCAN, with Löwdin's projections of the states", "program": "our DFT code", "known_error": "In our tests on 61 crystals, our DFT code and VASP agreed within 0.05 eV on a centre and 1 point on a share nine times in ten, but another choice of orbitals often changes a share by 10 to 60% of itself, and typically moves a centre by 0.1 eV, or by 0.3 for an early metal's d and 0.7 for a metal's p."}, "notes": ["Our DFT code projects the states on free atoms' orbitals, made orthogonal by Löwdin's method, and our own script averages over energy, so counts and shares are approximate.", "A shell's centre is the mean energy of the middle 80% of its filled states, over all its element's atoms, and its marks are the means around their 10% and 90% points. Its count includes its share of the bonds, so a formally empty shell has one too.", "Energies are from the Fermi level, and states are counted down to −17 eV. A shell may have gaps between its marks, so its centre is a mean and needn't be a level. Weight in a distant band can pull a mark far out, and the centre too.", "Densities of states are of both spins, and are converged to about 5%, except beside narrow peaks and in dips. Those at the Fermi level are averaged over about 0.1 eV, so beside a steep edge they take in its tail.", "The rest of the states lies in shells that aren't named, such as most elements' outer s, or in no orbital, as between the atoms. Most metals' empty p shells aren't projected on, so their neighbours' counts and shares take in part of that weight."], "structure": {"cell": {"a": 7.091, "c": 3.837}, "sites": [["Mg", "2a", 0, 0, 0], ["Zr", "4h", 0.1773, 0.6773, 0.5], ["Ga", "4g", 0.3768, 0.8768, 0]], "relaxed_in": "r²SCAN", "starting_structure": "a calculated one, made by putting other elements into a structure from the Materials Project or the Crystallography Open Database and relaxing it with the learned potential PET-OMat"}, "values": {"filled_shells": {"Zr 4d": {"electrons_per_atom": 3.2, "centre_eV": -1.78, "lower_mark_eV": -5.2, "upper_mark_eV": -0.5}, "Ga 4s": {"electrons_per_atom": 1.1, "centre_eV": -6.84, "lower_mark_eV": -8.7, "upper_mark_eV": -3.7}, "Ga 4p": {"electrons_per_atom": 2.6, "centre_eV": -2.51, "lower_mark_eV": -5.8, "upper_mark_eV": -0.9}}, "states_at_the_fermi_level_per_eV_per_atom": 0.32, "mean_states_per_eV_per_atom_in_ranges_from_the_fermi_level": {"−1.5 to 0 eV": 0.66, "−0.3 to 0 eV": 0.26, "0 to 0.3 eV": 0.34, "0 to 1.5 eV": 0.69}, "shares_at_the_fermi_level_percent": {"Zr 4d": 76, "Ga 4p": 19, "the rest": 5}, "states_at_the_fermi_level_per_eV_per_atom_of_its_element": {"Zr 4d": 0.6, "Ga 4s": 0.003, "Ga 4p": 0.15}}, "ground_state": {"method": "r²SCAN", "program": "our DFT code", "energy_above_hull_meV_per_atom": 8, "magnetic_order": "none"}, "repeats": [{"of": "the analysis of the shells", "report": ["Our own script projected VASP's r²SCAN states of our DFT code's structure on free atoms' orbitals, made orthogonal by Löwdin's method, so counts and shares are approximate.", "Filled states per atom, of the shells that this analysis covers, with their centre, and in brackets their mean energies around the 10% and the 90% mark: Zr 4d, 3.2 electrons at −1.78 eV (−5.14 to −0.51); Ga 4s, 1.1 electrons at −6.83 eV (−8.65 to −3.63); Ga 4p, 2.6 electrons at −2.51 eV (−5.75 to −0.91).", "Energies are from the Fermi level, and states are counted down to −17 eV. A shell may have gaps between its marks, and a little weight in a distant band can pull either one far out."]}, {"of": "the analysis of the Fermi level", "report": ["Our own script projected VASP's r²SCAN states of our DFT code's structure on free atoms' orbitals, made orthogonal by Löwdin's method, so counts and shares are approximate.", "States at the Fermi level, per eV and per atom of each element: Zr 4d 0.603, Ga 4s 0.003 and Ga 4p 0.149. So the states there are 76% Zr 4d, 19% Ga 4p and 5% in other orbitals.", "All the states, of both spins, per eV and atom: 0.317 at the Fermi level. Below it they average 0.259 over 0.3 eV and 0.662 over 1.5 eV, and above it 0.345 and 0.688.", "Within 1.5 eV of the Fermi level, and averaged over about 0.1 eV, that density is highest (1.15) at +0.85 eV, and stays above half of that from +0.43 to +1.28 eV. It is lowest (0.25) at −0.20 eV."]}], "notes_on_the_results": {"notes": ["Within 1.5 eV of the Fermi level the density of states, per eV and atom and averaged over about 0.1 eV, is highest (1.16) at +0.85 eV. It stays above half of that from +0.43 to +1.23 eV. Within 1.5 eV of the Fermi level it is lowest (0.25) at −0.20 eV."]}, "run_times": {"this_property": ["Our DFT code, r²SCAN single point with density of states (10 atoms, 225 k-points, 1,700-point k-mesh for the density of states): 14 s on 16 vCPUs (AMD EPYC)."]}}